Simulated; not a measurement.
{"property": "capture of carriers at a defect's level", "host": "monoclinic HfO₂", "formula": "HfO2", "space_group": "P2_1/c", "defect": "C on a site of O next to W on a site of Hf", "symbol": "C_O–W_Hf", "level": "(+3/+2)", "lies_on": "site 2 of O's 2 kinds (3 Hf at a mean 2.08 Å in the crystal)", "series": ["Capture at the levels of C_O–W_Hf in monoclinic HfO₂", "Capture at the (+3/+2) level of C_O in monoclinic HfO₂, alone and with a neighbouring defect", "Capture at the (+3/+2) level of W_Hf in monoclinic HfO₂, alone and with a neighbouring defect"], "method": "Every value is calculated by DFT, and not measured, in our plane-wave PAW DFT code. Each is under its method's name: the screened hybrid HSE06; DD-r²SCAN, which is r²SCAN with a share of 1/ε∞ = 0.22 of unscreened exact exchange; the middle-range hybrid HISS; or plain r²SCAN, whose gap is too narrow. The cell has 144 sites, on r²SCAN's lattice, with one mean-value k-point and smooth cutoffs centred on 510 eV (HSE06 and HISS) and 540 eV (DD-r²SCAN and r²SCAN). Each charge's start came from a search of many sites, shapes and spins in r²SCAN and HSE06, on an earlier build. HSE06 relaxed those starts. To find two states that a downhill path joins, one charge's structure is then given the other charge and relaxed. Each method relaxed both states at those spins, and followed each along the line through the minima, with closed shells kept unpolarised. Lower electronic states were searched for at both minima's structures, and not at the other points. The points take a looser SCF tolerance than the default, which moved a test's energy by under 0.2 meV. Where the carrier leaves its orbital on the defect, the difference of the two curves is extended as a straight line. Levels have Kumagai and Oba's correction (Phys. Rev. B 89, 195205), and count from that method's own band edges. The ions beyond the cell are added, as a second vibration that a point charge displaces, to the relaxation energies, Huang–Rhys factors, light, barriers and cross-sections. Cross-sections follow Alkauskas, Yan and Van de Walle (Phys. Rev. B 90, 075202), on each method's anharmonic curves. All take HSE06's electron–phonon coupling with the bands within 26 meV of the edge, uncorrected for the cell's charge, and a point charge's Sommerfeld factor at HSE06's harmonic mean mass. That analysis is by our own code. There is no spin–orbit coupling, dispersion term, vibrational entropy or narrowing of the gap by vibrations.", "lab_check": {"result": "This kind missed most of the marks that were set before it was compared with measurements. Only its levels passed. The figures are HSE06's, mostly for Si, Ge and GaN, and no gate oxide or silicon nitride was checked.", "levels": "Passed in HSE06 and DD-r²SCAN, and missed in the other two. 55 of 57 were found, and missed by 0.13 eV on average (10% of the gap), and by up to 0.67. DD-r²SCAN's missed by 0.13, HISS's by 0.18 and r²SCAN's by 0.28. Differences within a host missed by 0.14 eV, which is 90% of their mean size, though those over 0.2 eV had the right sign in 93% of pairs. The only three in oxides (Ga₂O₃ and ZnO) were all about 0.4 eV too shallow (34 to 71% of their depth). HSE06's gaps of GaN and AlN are 8% too narrow, and the other hybrids' 5 to 16% too wide. Oxides' gaps may be further off.", "relaxation_energies": "Missed. 20 were too large by 0.17 eV on average (53% of the measured mean), as an offset and not a factor, and the other hybrids' were larger still. In GaN about 0.07 eV of that comes from how the measured ones are defined. Changes within a host were good to 28%, and those over 0.1 eV had the right sign in 96% of pairs. Ten phonon energies were 37% too low, largely as they leave out the ions beyond the cell.", "light": "Missed. All 16 energies were too low, by 0.45 eV on average (17%; DD-r²SCAN's missed by 12% and HISS's by 11%) and by up to 1.3 in ZnO, though changes over 0.2 eV within a host all had the right sign. Ten widths in GaN were within 11% on average, but their order was unreliable.", "cross_sections": "Missed badly. 30 of 44 got a value. The 16 that release under three times their relaxation energy were off by a median factor of 10, and by up to 10⁵. The other 14 were off by a median factor of about 6,000, and by up to 10¹⁰ or more, nearly all too low, as were all 7 at attractive centres.", "barriers": "Missed. The cross-sections' own had a value for only 11, which missed by 0.02 eV on average, or as much as their size. Of the 16 classical barriers on the curves, 8 were under 0.1 eV, and the rest were 0.12 to 2.3 eV. So a high barrier or a small cross-section here doesn't show that the real capture is slow."}, "known_error": "A random sample, of 69 levels of 25 defects, was repeated in HSE06 in a cell about twice as large, at one k-point. In gaps over 2 eV the levels moved by 0.3% of the gap on average, the relaxation energies by 1.5% of their mean and the barriers by 5% of theirs. In narrower gaps those were 1.3%, 7% and 27%, the last mostly in a few cases. Cross-sections typically moved under twofold, but at worst by over 10⁵ (in Ge). By the later, fuller set of those repeats, about one in nine distances between the minima, and one in seven Huang–Rhys factors, moved by 10% or more. Searching 26 crossings in all coordinates changed their barriers by about 20% of their mean, and lowered 5 by over 0.1 eV. In a small cell, VASP's HSE06 repeated 172 sums of the two relaxation energies to 0.3% of their mean in the wider gaps, and to 0.5% in the narrower. In one more it ended in another electronic state, and was 55% higher. A barrier that rests on an extended curve is rough. Searching 61 defects again, with three times the random moves, found a lower state at 7 of their 183 stable charges (4%).", "definitions": "Q is the mass-weighted distance along the straight line from the higher charge's minimum (x = 0) to the lower's (x = 1). A charge's relaxation energy is its energy at the other's structure above its own minimum. Its phonon energy is from the cell's curvature along Q about that minimum, and its Huang–Rhys factor counts the phonons in its relaxation. A barrier on the curves is the least classical energy at which the two states meet, with the carrier at its band's edge. Tunnelling or a crossing off the line can make a real activation energy far lower, and a repulsive centre's field adds to it. Marcus's is (released − λ)²/4λ, for the mean relaxation energy λ, where the two are within twofold. A capture is inverted if it releases more than the final charge's relaxation energy. Light's energies are vertical ones, between the level and that band's edge. They're given where they lie in the gap and both charges keep the carrier on the defect, and don't show that it glows. A width is at half height, for a Gaussian. It takes one vibration along the line for all those in the cell, and so is narrower than they would give wherever soft and stiff ones both take part. A cross-section is for direct capture by many phonons alone, into one final structure, and is the coefficient over √(3kT/m), with the density-of-states mass. It leaves out capture through excited or hydrogen-like states, other vibrations, Auger capture and light, so a real one can be far larger. The carrier is taken to be in its band, though many oxides trap holes by themselves. A host's atom between the sites, with an empty site beside it, has sometimes just swung aside by about 1 Å, with its bonds whole. A small v is a vacancy.", "notes_with_values_in_HSE06_unless_they_name_another_method": ["In this host HSE06 traps a hole with no defect, about 0.11 eV from its band's edge. So a defect binds one only by as much as its level is deeper than that.", "Some of these results are doubtful; see the notes after them."], "band_gap_eV": {"HSE06": 5.72, "DD-r²SCAN": 6.58, "HISS": 6.58, "r²SCAN": 4.59}, "level_above_valence_band_eV": {"HSE06": 2.16, "DD-r²SCAN": 2.63, "HISS": 2.7, "r²SCAN": 1.48}, "distance_between_the_minima_u½Å": {"HSE06": 2.19, "DD-r²SCAN": 2.25, "HISS": 2.22, "r²SCAN": 2.18}, "longest_move_of_an_atom_Å": {"HSE06": 0.13, "DD-r²SCAN": 0.15, "HISS": 0.15, "r²SCAN": 0.14}, "part_of_each_relaxation_energy_from_ions_beyond_the_cell_eV": 0.28, "states": [{"charge": 3, "net_spin_μB": 1, "structure_in_HSE06": "One C lies 0.89 Å from a 3-fold site of O, with 1 O at 1.37 Å, 1 W at 1.98 Å and 1 Hf at 2.36 Å. One W lies on a 7-fold site of Hf, with 6 O at 1.92 to 2.18 Å and 1 C at 1.98 Å. Those two atoms are 1.98 Å apart.", "relaxation_energy_eV": {"HSE06": 1.11, "DD-r²SCAN": 1.15, "HISS": 1.19, "r²SCAN": 1.03}, "phonon_energy_meV": {"HSE06": 38, "DD-r²SCAN": 37, "HISS": 38, "r²SCAN": 36}, "Huang_Rhys_factor": {"HSE06": 25.0, "DD-r²SCAN": 27.0, "HISS": 27.0, "r²SCAN": 24.0}}, {"charge": 2, "net_spin_μB": 0, "structure_in_HSE06": "One C lies 0.79 Å from a 3-fold site of O, with 1 O at 1.45 Å, 1 W at 1.87 Å and 1 Hf at 2.35 Å. One W lies on a 7-fold site of Hf, with 1 C at 1.87 Å and 6 O at 1.98 to 2.12 Å. Those two atoms are 1.87 Å apart.", "relaxation_energy_eV": {"HSE06": 1.14, "DD-r²SCAN": 1.21, "HISS": 1.26, "r²SCAN": 1.07}, "phonon_energy_meV": {"HSE06": 39, "DD-r²SCAN": 39, "HISS": 41, "r²SCAN": 38}, "Huang_Rhys_factor": {"HSE06": 25.0, "DD-r²SCAN": 27.0, "HISS": 27.0, "r²SCAN": 24.0}}], "electron_capture": {"reaction": "C_O–W_Hf(+3) + e⁻ → C_O–W_Hf(+2)", "centre": "attractive", "energy_released_eV": {"HSE06": 3.56, "DD-r²SCAN": 3.95, "HISS": 3.87, "r²SCAN": 3.1}, "Marcus's_barrier_eV": {"HSE06": 1.33, "DD-r²SCAN": 1.62, "HISS": 1.43, "r²SCAN": 1.0}, "emitted_light_eV": {"HSE06": 2.43, "DD-r²SCAN": 2.74, "HISS": 2.61, "r²SCAN": 2.03}, "its_width_at_0_K_eV": {"HSE06": 0.56, "DD-r²SCAN": 0.58, "HISS": 0.6, "r²SCAN": 0.54}, "absorbed_light_that_frees_the_carrier_eV": {"HSE06": 4.67, "DD-r²SCAN": 5.11, "HISS": 5.07, "r²SCAN": 4.14}, "doubts_on_the_cross_section": "In HSE06 the capture releases over three times its relaxation energy, where one vibration gives far too little, and other routes usually take over. An attractive centre often captures much faster through its hydrogen-like states.", "direct_multiphonon_cross_section_at_300_K_cm²": {"HSE06": "under 1e-24", "DD-r²SCAN": "under 1e-24", "HISS": "under 1e-24", "r²SCAN": 1.8e-23}, "in_HSE06": {"coupling_eV_per_u½Å": 0.0052, "coupling_taken_at": "C_O–W_Hf(+2)", "Sommerfeld_factor_at_300_K": 31.0}}, "hole_capture": {"reaction": "C_O–W_Hf(+2) + h⁺ → C_O–W_Hf(+3)", "centre": "repulsive", "energy_released_eV": {"HSE06": 2.16, "DD-r²SCAN": 2.63, "HISS": 2.7, "r²SCAN": 1.48}, "barrier_on_the_curves_eV": {"r²SCAN": 0.05}, "Marcus's_barrier_eV": {"HSE06": 0.24, "DD-r²SCAN": 0.44, "HISS": 0.44, "r²SCAN": 0.04}, "emitted_light_eV": {"HSE06": 1.05, "DD-r²SCAN": 1.47, "HISS": 1.51, "r²SCAN": 0.45}, "its_width_at_0_K_eV": {"HSE06": 0.55, "DD-r²SCAN": 0.55, "HISS": 0.57}, "absorbed_light_that_frees_the_carrier_eV": {"HSE06": 3.29, "DD-r²SCAN": 3.84, "HISS": 3.96, "r²SCAN": 2.55}, "doubts_on_the_cross_section": "A point charge overstates the repulsion of so heavy or weakly screened a carrier.", "direct_multiphonon_cross_section_at_300_K_cm²": {"HSE06": 9.1e-23, "DD-r²SCAN": "under 1e-24", "HISS": "under 1e-24", "r²SCAN": 1.1e-20}, "in_HSE06": {"coupling_eV_per_u½Å": 0.018, "coupling_taken_at": "C_O–W_Hf(+3)", "Sommerfeld_factor_at_300_K": 6.9e-06, "coefficient_at_300_K_cm³_per_s": 6e-16, "cross_section_cm²": {"150 K": "under 1e-24", "450 K": 1.5e-21}, "its_activation_energy_near_300_K_eV": 0.18}}, "agreement_between_methods": {"the_level_lies": {"in the gap's lower half": "HSE06, DD-r²SCAN, HISS and r²SCAN"}, "the_lower_barrier_on_the_curves_is": {"the hole's": "HSE06, DD-r²SCAN, HISS and r²SCAN"}, "the_electron's_capture_is": {"inverted": "HSE06, DD-r²SCAN, HISS and r²SCAN"}, "the_hole's_capture_is": {"inverted": "HSE06, DD-r²SCAN, HISS and r²SCAN"}, "range_of_λ_among_the_hybrids_as_percent_of_its_mean": 9}, "atoms_in_HSE06": {"orbital_that_takes_the_carrier": "By Löwdin's projections at x = 0.5 and one k-point, which can make like atoms differ, it has 33% on C1 (mostly p), 31% on W1 (mostly d), 10% on O2 (mostly p) and 6% on O1 (mostly p), and 1% on the half of the atoms that is furthest from the defect.", "bonds_and_near_distances_that_change_most_Å_from_+3_to_+2": ["O2–W1 1.915 → 2.050", "Hf2–C1 3.070 → 2.947", "Hf4–O2 2.199 → 2.080", "C1–W1 1.976 → 1.869", "Hf3–O2 2.284 → 2.177", "O1–C1 1.367 → 1.448"], "columns": "atom | place at x = 0, in Å from the defect's middle | move to x = 1, in Å | moments at x = 0 and 1, in μB | Bader charges likewise", "nearest_atoms": ["C1 | 0.61 0.77 0.10 | -0.03 -0.02 -0.11 | 0.41 0.00 | -0.11 -0.42", "W1 | -0.61 -0.77 -0.10 | 0.01 0.07 -0.01 | 0.21 0.00 | 2.83 2.63", "O1 | 0.49 0.37 1.40 | 0.00 -0.02 -0.02 | 0.09 0.00 | -1.26 -1.21", "O3 | -1.14 -2.06 -1.42 | 0.02 0.01 -0.04 | 0.01 0.00 | -1.31 -1.34", "O4 | -1.47 -2.07 1.17 | -0.01 -0.01 0.00 | 0.00 0.00 | -1.33 -1.35", "O5 | -1.96 0.40 0.87 | -0.05 0.02 0.04 | 0.03 0.00 | -1.34 -1.35", "O6 | -1.38 0.36 -1.64 | -0.08 0.00 -0.04 | 0.02 0.00 | -1.35 -1.36", "Hf1 | 2.53 2.03 -0.45 | -0.03 -0.01 0.00 | 0.01 0.00 | 2.72 2.71", "O7 | 3.11 0.49 0.90 | 0.01 0.00 -0.01 | 0.00 0.00 | -1.39 -1.39", "Hf2 | -0.06 1.62 -2.77 | -0.01 -0.01 0.02 | 0.01 0.00 | 2.76 2.76", "Hf3 | 2.08 -1.07 2.12 | -0.03 -0.02 -0.04 | 0.02 0.00 | 2.77 2.77", "Hf4 | 2.42 -3.24 -0.55 | -0.03 0.03 0.03 | 0.01 0.00 | 2.79 2.78"]}, "curves_in_HSE06": {"columns": "x | Q in u½Å | the cell's energy in eV above its own minimum, of C_O–W_Hf(+3) | of C_O–W_Hf(+2). Brackets mark a point that the curve leaves out, as one charge's electrons are changing their state there or before it, and a dash one that wasn't obtained.", "points": ["-1.81 | -3.97 | 2.605 | (6.090)", "-0.86 | -1.88 | 0.596 | 2.870", "-0.41 | -0.90 | 0.139 | 1.685", "0.00 | 0.00 | 0.000 | 0.853", "0.25 | 0.55 | 0.051 | 0.482", "0.50 | 1.10 | 0.206 | 0.215", "0.75 | 1.64 | 0.463 | 0.054", "1.00 | 2.19 | 0.822 | 0.000", "1.40 | 3.07 | 1.613 | 0.142", "1.83 | 4.01 | 2.720 | 0.603", "2.26 | 4.95 | (3.876) | 1.403", "2.71 | 5.94 | – | 2.603"]}, "host_crystal": {"primitive_cell_Å": ["5.1136 0.0000 -0.0068", "0.0000 5.1816 0.0000", "-0.8647 0.0000 5.2237"], "supercell_matrix": [[-1, 2, -1], [1, 2, 1], [2, -1, -1]], "nearest_image_Å": 12.4, "means_over_directions_in_r²SCAN": {"optical_permittivity": 4.55, "static_permittivity": 17.6, "mean_longitudinal_optical_phonon_meV": 83}, "masses_of_one_band_and_valley_in_HSE06": {"electron": {"density_of_states": 1.6, "harmonic_mean": 1.3}, "hole": {"density_of_states": 3.1, "harmonic_mean": 2.7}}}, "notes_on_the_results": {"notes_with_values_in_HSE06_unless_they_name_another_method": ["C_O–W_Hf(+3) is never the lowest charge (a negative U), by at least 0.07 eV: +4 and +2 are equal at 2.23 eV from the valence band's edge.", "At the other charge's structure C_O–W_Hf(+2) has a lower electronic state than the one whose values are given: by 0.13 eV in DD-r²SCAN (net spin 0 μB) and 0.18 eV in HISS (net spin 0 μB)."]}, "run_times": ["HSE06 relaxation and search for lower electronic states in our DFT code, 3 runs (144 atoms): 38 to 51 s each on one H100.", "HSE06 in our DFT code: both charges' relaxations, the points of both curves, and the searches for lower electronic states (144 atoms): 264 s on one H100.", "HSE06 relaxation of the perfect supercell, and band edges in the primitive cell, in our DFT code (144 atoms): 19 s on one H200.", "HSE06 electron–phonon couplings with the band edges in our DFT code (144 atoms): 171 s on one H100.", "DD-r²SCAN in our DFT code: both charges' relaxations, the points of both curves, and the searches for lower electronic states (144 atoms): 349 s on one H100.", "DD-r²SCAN relaxation of the perfect supercell, and band edges in the primitive cell, in our DFT code (144 atoms): 17 s on one H200.", "HISS in our DFT code: both charges' relaxations, the points of both curves, and the searches for lower electronic states (144 atoms): 338 s on one H100.", "HISS relaxation of the perfect supercell, and band edges in the primitive cell, in our DFT code (144 atoms): 49 s on one H200.", "r²SCAN in our DFT code: both charges' relaxations, the points of both curves, and the searches for lower electronic states (144 atoms): 1,578 s on 32 vCPUs (AMD EPYC 9755).", "r²SCAN relaxation of the perfect supercell, and band edges in the primitive cell, in our DFT code (144 atoms): 20 s on 32 vCPUs (AMD EPYC)."]}